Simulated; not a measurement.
{"formula": "YCuAs2", "space_group": "P4/nmm", "property": "Bader charges", "method": {"name": "r²SCAN, with Bader's analysis of the density", "program": "our DFT code", "known_error": "In our tests on over 100 crystals, our DFT code's and VASP's mean charges of an element differed by 0.01 e in the median, and by about 0.3 e at most, in perchlorates, where our DFT code's match a calculation with all the electrons."}, "notes": ["Sites are numbered by element in the order of the structure's list, and are given only where an element's atoms differ by 0.05 e or more.", "A Bader charge is not an oxidation state: in a salt it's usually smaller, and in an alloy it also counts how the atoms share the space.", "Our own script averages the atoms' charges, and gives any maximum of the density on a bond between two like atoms of a non-metal or metalloid to those atoms.", "Electrons between the atoms, as in an electride, count as an atom's unless the density has a maximum there."], "values": {"mean_charges_e": {"Y": 1.76, "Cu": 0.11, "As": -0.93}, "charges_of_unlike_sites_e": {"As1": -0.67, "As2": -1.2}, "mean_basin_volumes_Å3": {"Y": 14.9, "Cu": 13.0, "As": 23.5}}, "structure": {"origin_choice": 2, "cell": {"a": 3.884, "c": 9.926}, "sites": [["Y", "2c", 0.25, 0.25, 0.2643], ["Cu", "2a", 0.75, 0.25, 0], ["As", "2b", 0.75, 0.25, 0.5], ["As", "2c", 0.25, 0.25, 0.8428]], "relaxed_in": "r²SCAN", "starting_structure": "a measured one from the Crystallography Open Database"}, "ground_state": {"method": "r²SCAN", "program": "our DFT code", "energy_above_hull_meV_per_atom": 0, "magnetic_order": "none"}, "run_times": {"this_property": ["Our DFT code, r²SCAN single point with Bader charges (8 atoms, 588 k-points): 15 s on 4 vCPUs (AMD EPYC)."]}}